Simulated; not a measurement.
{"material": "amorphous Si₉₄Al₆ oxynitride with 13% N", "nominal_atomic_percent": {"Al": 2.11, "N": 8.44, "O": 56.47, "Si": 32.99}, "how_its_cells_were_made": "The learned potential PET-MAD-S 1.6 cooled 6 melts of about 98 atoms (starting temperature 4100 to 4500 K) at 91 to 99 K/ps, with its pressure corrected to DFT's, to 45% of their starting temperature, and then to 300 K in a few ps. VASP, in r²SCAN+rVV10 without spin, then relaxed each glass's atoms and volume at 0 K. Springs kept the hot anions from pairing. So fast a quench leaves more disorder than a real glass has, and the composition may really crystallise or unmix.", "cell": "Number 2 of 6. One cell's values scatter about the glass's.", "atoms_in_the_cell": {"Al": 2, "N": 8, "O": 55, "Si": 32}, "structure": {"method": "A learned potential's quench, last relaxed in r²SCAN+rVV10 by our DFT code.", "cubic_cell_side_angstrom": 11.034, "positions_angstrom": {"Al": [[7.57, 0.44, 7.6], [10.39, 5.85, 10.14]], "N": [[1.74, 7.56, 10.59], [0.85, 5.35, 9.18], [2.89, 9.4, 8.62], [7.65, 8.37, 8.84], [1.38, 0.8, 1.84], [9.25, 4.5, 9.43], [7.93, 0.39, 9.42], [0.15, 2.33, 10.42]], "O": [[9.54, 3.05, 5.45], [4.12, 2.85, 0.12], [2.99, 6.73, 8.28], [8.89, 5.75, 4.93], [1.16, 2.96, 5.13], [10.83, 0.87, 5.71], [5.51, 8.77, 4.31], [0.22, 2.88, 7.63], [7.88, 4.13, 7.1], [8.63, 2.46, 0.15], [7.54, 1.61, 6.36], [4.9, 10.8, 5.74], [9.88, 7.32, 10.85], [8.36, 8.6, 1.51], [10.52, 2.62, 2.05], [3.67, 0.86, 3.58], [1.96, 6.41, 3.01], [5.76, 8.12, 1.94], [9.31, 7.45, 6.83], [2.29, 4.27, 7.02], [6.48, 9.59, 10.91], [10.49, 7.23, 2.38], [10.29, 4.62, 0.62], [2.26, 10.93, 5.49], [6.28, 1.45, 0.27], [4.35, 6.62, 3.75], [10.8, 5.24, 6.69], [7.16, 3.81, 4.67], [0.32, 9.59, 6.49], [0.22, 10.15, 3.82], [11.02, 4.87, 3.27], [2.38, 9.73, 2.47], [0.06, 9.09, 8.99], [6.9, 6.98, 11.0], [6.86, 6.37, 3.56], [3.59, 2.17, 5.84], [4.11, 0.37, 1.17], [10.83, 9.52, 1.27], [3.15, 5.16, 10.51], [5.12, 7.73, 9.19], [4.51, 8.31, 6.7], [6.21, 10.39, 8.02], [0.13, 7.01, 4.87], [8.53, 4.52, 2.6], [8.97, 10.03, 7.33], [3.16, 4.46, 4.5], [4.3, 0.61, 9.71], [1.79, 10.5, 10.44], [3.84, 4.77, 1.98], [7.01, 2.97, 9.25], [2.1, 1.23, 8.61], [1.84, 3.41, 1.16], [7.07, 8.85, 6.13], [6.82, 5.67, 8.77], [10.64, 0.54, 8.35]], "Si": [[0.77, 2.19, 1.1], [2.98, 0.22, 2.27], [0.41, 6.44, 3.38], [10.05, 4.16, 2.22], [1.55, 8.97, 9.77], [0.58, 1.69, 8.9], [7.01, 9.95, 9.41], [8.18, 8.54, 7.25], [3.66, 0.66, 5.19], [6.6, 7.13, 9.42], [2.89, 10.97, 9.29], [0.81, 10.24, 2.29], [2.63, 3.47, 5.63], [7.8, 5.12, 3.93], [10.03, 6.38, 5.85], [7.96, 3.09, 5.9], [10.58, 10.05, 7.83], [10.91, 2.43, 5.92], [4.7, 1.35, 0.06], [3.3, 5.53, 3.29], [3.89, 8.08, 8.18], [0.85, 4.6, 7.7], [5.49, 9.26, 5.84], [6.9, 8.34, 0.85], [7.47, 1.77, 10.28], [9.79, 3.38, 10.57], [7.73, 4.33, 8.69], [0.7, 10.61, 5.3], [2.24, 6.26, 9.7], [9.9, 8.15, 1.18], [3.23, 4.08, 0.65], [5.65, 7.46, 3.4]]}}, "density": {"method": "The volume that VASP's r²SCAN+rVV10 gave after the learned potential's quench.", "known_error": "It was 4% from the measured density (root mean square) in 45 oxide glasses and dense films.", "g_per_cm3": 2.4}, "thermal_conductivity": {"method": "Calculated by the harmonic theory of Allen and Feldman, in r²SCAN+rVV10 without spin, by our plane-wave PAW DFT code. That relaxed the cell's atoms again at its volume, to 0.003 eV/Å, and found its force constants by perturbation theory, at 500 eV and Γ. They were interpolated to 4×4×4 wavevectors, with the long-ranged forces of the Born charges. A mode's diffusivity sums its couplings to the others by the heat flux, and we gave that sum's delta function a Gaussian's standard deviation of 1.6 meV, which is four spacings of the lower half of the modes. The modes have Bose–Einstein statistics, and the structure is frozen at every temperature. Anharmonicity, the long free paths of sound waves, any electrons' heat and a film's interfaces are left out.", "known_error": "It usually reads low, and it failed its check on films. For about 55 bulk oxide glasses at room temperature, it gave a median 0.8 of the measured value, and 0.65 to 1.1 for eight in ten. About a quarter of those were measured as diffusivities, which we multiplied by our own heat capacities. For 19 oxide and nitride films the median was 0.8 too, but that range was 0.5 to 1.6, and it predicted the changes between one laboratory's films no better than assuming none. In–Zn and In–Ga–Zn oxides read 0.45 to 0.75, and no oxide of Hf or Zr could be checked. Other temperatures are nearly unchecked, and the cold values can be much lower still, as Si₃N₄'s was at 100 K.", "at_300_k_w_per_m_k": 0.945, "along_x_y_and_z_at_300_k_w_per_m_k": [0.86, 0.996, 0.978], "by_temperature_w_per_m_k": {"100 K": 0.434, "150 K": 0.626, "200 K": 0.765, "250 K": 0.867, "300 K": 0.945, "400 K": 1.05, "500 K": 1.12, "600 K": 1.16}}, "dielectric_response": {"method": "Perturbation theory in r²SCAN+rVV10 by our DFT code, on a shifted 2×2×2 mesh, with the ions' part from the harmonic modes at Γ. One soft mode can dominate that part in a cell.", "known_error": "These weren't themselves checked against measurements. In 356 oxide cells both constants were a median 2% above those of a method in VASP, whose static constant erred by about 25% against measured oxides. That one was 1.6 to 1.8 times too high for five of nine films with much La or Zr, and only 0.4 to 0.6 of the four highest measured constants, those of Nb₂O₅, SrTa₂O₆, LaLuO₃ and a bismuth borate.", "electronic_dielectric_constant": 2.4, "static_dielectric_constant": 4.61, "mean_born_charges_e": {"Al": 2.55, "N": -1.94, "O": -1.67, "Si": 3.2}}, "run_times": ["r²SCAN+rVV10 relaxation, perturbation theory with a field and Allen–Feldman sums in our DFT code (97 atoms): 382 s on 16 vCPUs (AMD EPYC)."]}